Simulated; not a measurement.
{"formula": "AuAlO2", "space_group": "R-3m", "property": "orbital make-up of the electronic states", "method": {"name": "r²SCAN, with Löwdin's projections of the states", "program": "our DFT code", "known_error": "In our tests on 61 crystals, our DFT code and VASP agreed within 0.05 eV on a centre and 1 point on a share nine times in ten, but another choice of orbitals often changes a share by 10 to 60% of itself, and typically moves a centre by 0.1 eV, or by 0.3 for an early metal's d and 0.7 for a metal's p."}, "notes": ["Our DFT code projects the states on free atoms' orbitals, made orthogonal by Löwdin's method, and our own script averages over energy, so counts and shares are approximate.", "A shell's centre is the mean energy of the middle 80% of its filled states, over all its element's atoms, and its marks are the means around their 10% and 90% points. Its count includes its share of the bonds, so a formally empty shell has one too.", "What a shell has below the lowest energy that is counted, as in the 2s bands of N, O and F, is left out, so its count can be short.", "Energies are from the valence-band top, and states are counted down to −12 eV. A shell may have gaps between its marks, so its centre is a mean and needn't be a level. Weight in a distant band can pull a mark far out, and the centre too.", "The shares of the highest filled and the lowest empty state are means over any states that are degenerate with them. Those within 0.3 eV can differ, since a flatter band nearby can outweigh that state.", "These states are calculated without spin–orbit coupling, which would split Au 5d."], "caution": "Some of these results are doubtful; see the notes after them.", "values": {"filled_shells": {"Au 5d": {"electrons_per_atom": 9.6, "centre_eV": -3.71, "lower_mark_eV": -6.1, "upper_mark_eV": -1.5}, "Al 3p": {"electrons_per_atom": 0.7, "centre_eV": -6.25, "lower_mark_eV": -8.0, "upper_mark_eV": -3.7}, "O 2p": {"electrons_per_atom": 5.1, "centre_eV": -5.37, "lower_mark_eV": -8.0, "upper_mark_eV": -2.9}}, "shares_within_0.3_eV_of_the_valence_band_top_percent": {"Au 5d": 65, "O 2p": 25, "the rest": 10}, "shares_within_0.3_eV_of_the_conduction_band_bottom_percent": {"Au 5d": 31, "O 2p": 18, "Al 3p": 1, "the rest": 49}, "shares_of_the_highest_filled_state_percent": {"Au 5d": 65, "O 2p": 27, "the rest": 8}, "shares_of_the_lowest_empty_state_percent": {"Au 5d": 33, "O 2p": 15, "the rest": 53}}, "structure": {"cell": {"a": 2.9, "c": 18.336}, "sites": [["Au", "3a", 0, 0, 0], ["Al", "3b", 0, 0, 0.5], ["O", "6c", 0, 0, 0.1153]], "relaxed_in": "r²SCAN", "starting_structure": "a calculated one from the Open Quantum Materials Database"}, "ground_state": {"method": "r²SCAN", "program": "our DFT code", "energy_above_hull_meV_per_atom": 15, "magnetic_order": "none"}, "notes_on_the_results": {"notes": ["The rest of the states lies in shells that aren't named, such as most elements' outer s, or in no orbital, as between the atoms. At the conduction-band bottom it is so large that the named shells are a poor description. Most metals' empty p shells aren't projected on, so their neighbours' counts and shares take in part of that weight.", "The remaining notes are on the crystal's structure and ground state.", "In our tests on compounds of Rh, Ir, Pd, Pt or Au with oxygen or a halogen, so narrow a gap in r²SCAN was typically 45 to 65% narrower than HSE06's, which may itself be too wide."]}, "run_times": {"this_property": ["Our DFT code, r²SCAN single point with density of states (4 atoms, 12×12×12 k-mesh, 22×22×22 k-mesh for the density of states): 20 s on 4 vCPUs (AMD EPYC)."]}}